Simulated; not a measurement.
{"formula": "LaYNi2P2", "space_group": "P-3m1", "property": "surface energy and work function", "of": {"face": "(1 0 -1 0)", "termination": "Ni (out of NiP), with P (out of NiP) at 1.14 Å and LaY at 2.27 Å beneath it as cut"}, "method": {"name": "r²SCAN on a slab", "program": "dft", "known_error": "In our r²SCAN tests, work functions were 0.2 eV too low on average and up to 0.7 (37 faces of 16 crystals), and five elements' mean surface energies within 21% of measurement; compounds' are untested."}, "notes": ["The slab has no spin, so any moment that Ni would take up at the face is left out.", "The surface stress is rough: in our test on one face of a metal, it went from 0.8 to 1.9 N/m with the mesh and the thickness.", "The cut isn't flat, but goes round some atoms.", "The cut breaks 12.7 La–Ni (3.07 Å), 12.7 Y–Ni (2.99 Å), 6.3 La–La (3.93 Å), 6.3 La–P (3.12 Å), 6.3 Ni–P (2.27 Å) and 6.3 Y–P (2.95 Å) bonds per nm², for the two new faces together.", "The slab is bare and stoichiometric. A learned potential (PET-OMat) chose its cut and starting positions, from which r²SCAN relaxed it. A reconstruction may have been missed, and no other thickness was tried."], "caution": "Some of these results are doubtful; see the notes after them.", "values": {"surface_energy_J_per_m2": 1.5, "work_function_eV": 3.55, "tensile_surface_stress_averaged_over_directions_N_per_m": 0.3, "outer_atoms_move_out_from_slab_middle_A": {"Ni": -0.33}}, "structure": {"cell": {"a": 3.933, "c": 8.027}, "sites": [["La", "1a", 0, 0, 0], ["Y", "1b", 0, 0, 0.5], ["Ni", "2d", "1/3", "2/3", 0.2581], ["P", "2d", "1/3", "2/3", 0.7337]], "relaxed_in": "r²SCAN", "starting_structure": "a calculated one from the Alexandria database", "slab": {"atoms": 30, "thickness_A": 17.0, "surface_cell": {"a": 3.93, "b": 8.03, "gamma": 90.0}}}, "ground_state": {"method": "r²SCAN", "program": "dft", "energy_above_hull_meV_per_atom": 3, "magnetic_order": "none"}, "notes_on_the_results": {"notes": ["Those differ slightly, which adds to the error of any difference between the runs, and can by itself fail a check."]}, "run_times": {"this_property": ["The learned potential PET-OMat, first guess at the structure, which DFT may not use (6 atoms): 7 s on 4 vCPUs (Intel Xeon).", "The learned potential PET-OMat, screening and relaxations of candidate slabs, 3 runs (at most 112 atoms): from 20 s (1 face) to 3.4 min (13 faces) on 16 vCPUs (AMD EPYC), summing to 4.7 min.", "r²SCAN relaxation in a fixed cell, 3 runs (cell with vacuum): from 24 s (30 atoms, 40 k-points, 5 steps) to 48 s (24 atoms, 60 k-points, 5 steps) on 16 vCPUs, summing to 1.9 min.", "r²SCAN single point, 3 runs: from 27 s (12 atoms, 1,008 k-points) to 68 s (30 atoms, 98 k-points, cell with vacuum) on 16 vCPUs (Intel Xeon), summing to 2.5 min.", "r²SCAN single point, 2 runs (6 atoms): 83 s (1,960 k-points) and 2.3 min (2,100 k-points) on 4 vCPUs (Intel Xeon).", "r²SCAN single point (24 atoms, 112 k-points, cell with vacuum): 1.9 min on 16 vCPUs (Intel Xeon).", "Together these used 3.2 vCPU-hours.", "These runs were for 3 cuts of its faces together."]}}